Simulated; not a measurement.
{"formula": "Fe14GaAl", "space_group": "Cmmm", "property": "magnetic ground state among collinear orders", "method": {"name": "r²SCAN", "program": "dft", "known_error": "On metals of V to Ni other than oxides and halides in our tests, it told rightly whether a magnet has a net moment or is an antiferromagnet in 82 of 96, made strong magnets' net moments 14% too large on average, and gave moments to 13 of 22 that have no magnetic order. Its competing phases and elements may have used one too. Put on one zero, their energies agreed within 0.13 meV per atom in nine of ten, but about one magnetic run in fifty ended in another state."}, "notes": ["The moments are spins alone, and a site's is that within a sphere whose radius is about 0.4 of its atom's shortest bond.", "A label such as Fe1 counts that element's sites, in the structure's order.", "Moments that are too large can reverse the polarisation's sign, as they do in iron.", "r²SCAN puts the magnetic metals Cr, Fe and Co too low in energy beside many of their compounds, so one that has been made can seem unstable, most of all where that element is among its competing phases.", "In our tests r²SCAN made most magnetic metals' net moments too large, a few by over half. A weak moment can be several times too large, and even a large one may not be real."], "caution": "Some of these results are doubtful; see the notes after them.", "values": {"magnetic_order": "ferromagnetic", "kind_of_order_is_decided_in_this_method": true, "net_moment_μB_per_formula_unit": 35.95, "magnetisation_T": 2.19, "site_moments_μB": {"Fe1": 2.75, "Fe2": 2.74, "Fe3": 2.85, "Fe4": 2.55, "Fe5": 2.74, "Fe6": 2.72, "Ga": -0.12, "Al": -0.15}, "spin_polarisation_at_fermi_level_percent": -39, "list_of_orders": [{"order": "parallel spins", "energy_meV_per_magnetic_atom": 0}, {"order": "spins opposed in none of the Fe2–Fe6 pairs at 2.45 Å, none of the Fe1–Fe6 pairs at 2.46 Å, half of the Fe4–Fe5 pairs at 2.46 Å and none of the Fe4–Fe4 pairs at 2.98 Å", "energy_meV_per_magnetic_atom": 57}, {"order": "spins opposed in none of the Fe2–Fe6 pairs at 2.45 Å, none of the Fe1–Fe6 pairs at 2.46 Å, half of the Fe4–Fe5 pairs at 2.46 Å and all of the Fe4–Fe4 pairs at 2.98 Å", "energy_meV_per_magnetic_atom": 62}, {"order": "spins opposed in all of the Fe2–Fe6 pairs at 2.45 Å, none of the Fe1–Fe6 pairs at 2.46 Å, none of the Fe4–Fe5 pairs at 2.46 Å and none of the Fe4–Fe4 pairs at 2.98 Å", "energy_meV_per_magnetic_atom": 109}]}, "structure": {"cell": {"a": 5.925, "b": 8.041, "c": 8.019}, "sites": [["Fe", "2a", 0, 0, 0], ["Fe", "2b", 0.5, 0, 0], ["Fe", "4e", 0.25, 0.25, 0], ["Fe", "4f", 0.25, 0.25, 0.5], ["Fe", "8n", 0, 0.2482, 0.2544], ["Fe", "8o", 0.251, 0, 0.244], ["Ga", "2c", 0.5, 0, 0.5], ["Al", "2d", 0, 0, 0.5]], "relaxed_in": "r²SCAN", "starting_structure": "a calculated one from the Alexandria database"}, "ground_state": {"method": "r²SCAN", "program": "dft", "energy_above_hull_meV_per_atom": 23}, "notes_on_the_results": {"notes": ["By their coarse meshes of k-points, the list's energies can be several meV off.", "The polarisation is averaged over about 0.1 eV, and is negative since it favours the minority spin.", "This is the lowest state found from 40 collinear starts. The list's distances and energies, per Fe, are from rougher runs with fewer k-points, on the structure relaxed from parallel spins. With the two compared states relaxed and with the full k-points, the best other state lies 54 meV per Fe higher. The list leaves out further states, from +104 up."]}}